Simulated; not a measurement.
{"formula": "Ba4Ge2Te5Se3", "space_group": "P1", "property": "spin–orbit splittings at the band edges", "method": {"name": "r²SCAN with spin–orbit coupling", "program": "dft", "known_error": "In our tests on 11 semiconductors with no atom heavier than tellurium, r²SCAN's split-off energies were typically 5% under the measured ones (in Carrier and Wei, arXiv:cond-mat/0403409), while its gaps are usually too narrow, and its spin splittings have had only one test against measurement (Sakano et al., arXiv:1205.3005)."}, "notes": ["The bands, and so the gap, were made self-consistent with spin–orbit coupling, with no atom moved.", "The remaining notes are on the crystal's structure and ground state.", "Without spin–orbit coupling, a narrow gap in r²SCAN+rVV10 of a compound of Sb, Te, Hg or Tl can be too wide as well as too narrow.", "With spin–orbit coupling a gap in r²SCAN+rVV10 is usually too narrow, so it needn't be nearer the real one than the gap without."], "structure": {"cell": {"a": 7.325, "b": 7.487, "c": 9.367, "alpha": 108.38, "beta": 90.02, "gamma": 89.92}, "sites": [["Ba", "1a", 0, 0, 0], ["Ba", "1a", -0.0004, 0.9819, 0.504], ["Ba", "1a", 0.5176, 0.5382, 0.3945], ["Ba", "1a", 0.5214, 0.5242, 0.8809], ["Ge", "1a", 0.0112, 0.5478, 0.645], ["Ge", "1a", 0.5101, 0.9772, 0.2456], ["Te", "1a", 0.0059, 0.371, 0.3608], ["Te", "1a", 0.007, 0.3648, 0.8368], ["Te", "1a", 0.2432, 0.7447, 0.1836], ["Te", "1a", 0.5054, 0.1442, 0.5329], ["Te", "1a", 0.5079, 0.1592, 0.0526], ["Se", "1a", 0.2615, 0.7552, 0.7], ["Se", "1a", 0.7586, 0.7565, 0.7], ["Se", "1a", 0.7617, 0.771, 0.1908]], "relaxed_in": "r²SCAN+rVV10", "starting_structure": "a calculated one from the Materials Project"}, "values": {"r²SCAN_gap_without_the_coupling_eV": 1.05, "r²SCAN_gap_with_the_coupling_eV": 0.93, "valence_top_at": "Γ", "conduction_bottom_at": "Γ", "valence_spin_splitting_meV": 0, "valence_spin_splitting_coefficient_α_eV_Å": 0.13, "conduction_spin_splitting_meV": 0, "conduction_spin_splitting_coefficient_α_eV_Å": 0.14}, "ground_state": {"method": "r²SCAN+rVV10", "program": "dft", "energy_above_hull_meV_per_atom": 14, "magnetic_order": "none"}, "notes_on_the_results": {"notes": ["Without the coupling, neither edge is a threefold level that lies clear of the other bands, so no split-off energy is given.", "Spins at the valence edge: the band's two branches lie within 1 meV of each other. Near Γ they part by 2αk, with a linear coefficient α of 0.13 eV Å roughly along [1 0 0] and next to nothing across it. The spins keep mostly to one axis, roughly along [0 1 3]. Their component along it makes up 97% of their squared length, with each direction of k weighted by its splitting squared. Rashba's pattern makes up 63% of the spins' squared length, with the same weights.", "Spins at the conduction edge: the band's two branches lie within 1 meV of each other. Near Γ they part by 2αk, with a linear coefficient α of 0.14 eV Å roughly along [3 −1 0], 0.07 roughly along [0 0 1], and next to nothing at right angles to both. The spins mix Rashba's pattern with Dresselhaus's. Their component along any one axis makes up at most 80% of their squared length, with each direction of k weighted by its splitting squared. Rashba's pattern makes up 82% of the spins' squared length, with the same weights."]}, "run_times": {"this_property": ["r²SCAN single point (14 atoms, 24 k-points): 25 s on 4 vCPUs (AMD EPYC).", "r²SCAN single point (14 atoms, 90 k-points): 22 s on 16 vCPUs (AMD EPYC).", "r²SCAN single point with band energies, 2 runs (14 atoms, 24 k-points): 17 s (bands at 31 k-points) and 44 s (bands at 106 k-points) on 16 vCPUs (AMD EPYC).", "r²SCAN single point with band energies (14 atoms, 24 k-points, bands at 15 k-points): 37 s on 4 vCPUs (AMD EPYC).", "r²SCAN+SOC single point with band energies (14 atoms, 24 k-points, with a search for the band edges over many further k-points): 2.4 min on 16 vCPUs (AMD EPYC).", "Together these used 65 vCPU-minutes."]}}